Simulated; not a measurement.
{"material": "amorphous SiO₂/largely crystalline HfO₂ with an oxide layer of 50% Ge and 50% Lu", "family": "dipole layers between amorphous silica and largely crystalline hafnia", "design": {"dopant": "Ge", "codopant": "Lu", "share": 50}, "added_cations_1e14_per_cm2": {"Ge": 3.63, "Lu": 3.63}, "method": "Learned potentials made this structure. NEP89 quenched the two films, and PET-MAD relaxed them, and then, with every mass set to 25 u, melted the middle of the stack at 5000 K, held it at 3200 K for 4.5 ps, cooled it to 1400 K in 9 ps and then to 100 K, and relaxed it. r²SCAN at 500 eV (PAW, Γ point, dipole correction) then relaxed it for up to 12 steps, towards 0.12 eV/Å. Atoms tagged 0 stayed where the potentials put them, and those tagged 2 moved as one body. The undoped stacks' and crystalline oxides' values were calculated beforehand in the DFT code, with the same PAW files. A threshold shift is the vacuum step of a blank, which is the same stack with a layer of HfO₂, less this stack's.", "check_against_measurements": "This method missed its check: for six elements, differences between mean shifts were 0.32 V off, where 0.25 was allowed and predicting no change gives 0.44. That supports a large change's direction, and not its size. The other quantities are unchecked. No measured shift was compared for Ge. No measured shift was compared for Lu.", "limits": "There is no silicon channel, gate metal or fixed charge, and the layer was put at the interface by hand. The potentials have no explicit long-range electrostatics. PET-MAD's energies favour large dipoles more than r²SCAN's do, so it probably exaggerates differences between layers. The slab's free faces can set its gap. The melt's height is fixed by an assumed volume for each oxide, which the added thickness mostly repeats.", "note": "This is one small glass. Its step scatters from glass to glass by 0.6 to 1.2 V, depending on the layer, so only the mean of many is a prediction. A state's shares are as the DFT code divides it among the atoms, and another division would give other shares.", "zero_of_the_shifts": "The blank only adds HfO₂ to HfO₂, which should shift nothing, yet its vacuum step lies 0.26 ± 0.05 V from that of the stack with no layer, for an unknown cause. So the zero of these shifts is unsure by about that much, and those from the blank were mostly more negative than the measured ones. This layer's mean shift is negative from the blank and positive from the stack with no layer, so the calculation doesn't show which way it moves a threshold.", "threshold_shift_of_all_cells_V": {"mean": -0.124, "standard_error": 0.075, "cells": 124, "mean_from_the_stack_with_no_layer": 0.142}, "r2SCAN": {"vacuum_step_hafnia_less_silica_eV": -1.707, "slab_gap_eV": 3.914, "highest_filled_state_shares": {"O": 0.91, "Si": 0.01, "Hf": 0.05, "Ge": 0.0, "Lu": 0.03}, "lowest_empty_state_shares": {"O": 0.6, "Si": 0.01, "Hf": 0.22, "Ge": 0.13, "Lu": 0.04}, "threshold_shift_V": 0.214, "largest_force_left_eV_per_angstrom": 0.114, "dopants": {"Ge": {"effective_coordination_number": 3.9, "oxygen_bond_angstrom": 1.751, "share_of_its_oxygens_on_Si": 0.07, "share_of_its_oxygens_on_Hf": 0.8}, "Lu": {"effective_coordination_number": 4.96, "oxygen_bond_angstrom": 2.203, "share_of_its_oxygens_on_Si": 0.32, "share_of_its_oxygens_on_Hf": 0.68}}, "Si_O_Si_bridges": 43, "oxygens_on_one_Si": 10, "O_O_bonds": 0}, "HSE06_on_that_structure": {"vacuum_step_hafnia_less_silica_eV": -1.818, "slab_gap_eV": 4.967}, "structure_from_the_learned_potentials": {"cell_angstrom": [10.5, 10.5, 29.0], "elements": "O Si Si O O Si Si O O Si O O Si O O O O O Si O O O O O O O O O Si O O Si O O O Si Si O O O Si O O O Si O O Si O O Si Si Si O Si O O O O Si O O Si Si Si O Si Si O O O O Hf Hf O Hf Hf O O O Hf Hf O O O O O O O O O O Hf O O O Hf Hf Hf O O O O O O Hf O Hf O O O O O O O O O Hf Hf Hf O O O Hf O O O Hf O O Hf Hf Hf O O Hf O O Hf O O Hf O Hf O Ge Lu O O O O O O Lu O O Lu Ge O Ge O Ge O O O Lu", "tags": "1000101111101001001100001010101011101111000010000101110001101010001001101211121122121222121222211212211122211212112222212111111212112122221111221111111111111111111111", "positions_angstrom": [[10.116, 10.365, 10.134], [2.773, 7.508, 6.063], [5.548, 6.995, 6.867], [3.584, 1.217, 7.808], [2.141, 0.527, 12.628], [3.217, 6.475, 8.573], [9.828, 5.585, 10.555], [2.38, 2.509, 9.924], [2.656, 10.324, 10.046], [2.786, 9.888, 11.65], [8.558, 2.454, 9.073], [2.497, 7.604, 7.662], [2.655, 1.774, 13.525], [8.548, 8.969, 5.905], [0.393, 4.509, 6.641], [1.999, 8.482, 11.875], [6.854, 7.806, 7.379], [10.115, 5.268, 9.004], [3.254, 1.191, 9.389], [8.354, 9.641, 12.25], [9.142, 8.653, 8.475], [6.147, 5.694, 6.105], [2.276, 0.732, 5.675], [8.913, 0.657, 7.442], [3.314, 2.878, 12.49], [10.33, 0.14, 5.298], [1.511, 2.309, 14.509], [8.212, 4.478, 7.349], [9.398, 10.462, 16.97], [4.796, 1.503, 5.525], [9.249, 4.166, 11.15], [2.027, 4.667, 6.595], [2.958, 6.759, 10.13], [8.736, 6.742, 10.778], [4.536, 1.634, 10.345], [0.05, 9.358, 8.895], [5.846, 4.26, 9.594], [5.708, 5.721, 15.208], [5.934, 8.075, 13.967], [4.327, 9.768, 12.033], [6.69, 4.342, 6.806], [7.545, 0.778, 5.181], [4.416, 7.71, 5.911], [2.776, 3.269, 6.185], [8.734, 0.122, 10.993], [5.593, 3.934, 7.948], [2.401, 5.958, 5.627], [9.656, 5.201, 7.457], [9.346, 6.672, 6.846], [8.717, 1.667, 11.575], [8.824, 0.057, 5.91], [3.655, 2.936, 10.897], [1.597, 7.374, 10.766], [0.807, 8.132, 9.605], [1.202, 10.078, 6.003], [2.55, 5.073, 8.083], [4.798, 6.534, 8.227], [0.688, 6.118, 11.287], [6.656, 5.647, 9.682], [6.364, 1.635, 5.938], [6.744, 3.254, 10.536], [6.475, 1.238, 7.521], [8.338, 2.928, 10.614], [3.366, 1.736, 6.292], [7.773, 1.135, 8.504], [0.888, 9.844, 7.593], [7.123, 6.529, 10.978], [8.456, 7.984, 7.171], [6.737, 3.186, 5.693], [4.407, 4.27, 10.379], [7.542, 0.172, 9.812], [1.851, 8.677, 5.409], [5.279, 2.417, 18.159], [4.565, 2.262, 23.393], [9.351, 2.655, 19.389], [8.124, 0.947, 19.791], [0.664, 6.94, 19.991], [2.814, 1.114, 23.817], [6.256, 3.197, 14.359], [7.224, 8.311, 16.279], [2.812, 10.18, 22.289], [6.317, 10.178, 22.288], [1.487, 7.25, 18.221], [4.564, 3.515, 21.811], [9.153, 0.526, 15.486], [6.317, 8.806, 23.758], [9.815, 8.805, 23.769], [8.075, 8.767, 21.806], [3.533, 8.972, 15.33], [2.812, 6.367, 23.818], [6.351, 10.409, 20.189], [4.565, 0.791, 22.002], [9.812, 4.925, 22.294], [8.064, 6.043, 21.998], [6.315, 1.114, 23.816], [9.8, 8.874, 16.901], [8.163, 8.01, 18.037], [4.564, 7.513, 23.39], [5.276, 7.762, 15.802], [1.056, 8.767, 21.806], [8.067, 3.517, 21.809], [9.602, 7.866, 19.5], [9.961, 5.181, 20.122], [8.151, 10.361, 18.058], [1.063, 0.794, 22.0], [2.811, 4.926, 22.296], [4.563, 6.04, 22.003], [0.733, 3.49, 19.564], [4.177, 0.821, 18.51], [6.316, 3.555, 23.764], [4.911, 9.124, 17.467], [8.066, 0.794, 21.997], [2.055, 9.91, 17.313], [9.223, 4.112, 15.449], [1.063, 3.516, 21.814], [2.81, 8.806, 23.757], [6.314, 6.365, 23.816], [8.066, 2.261, 23.391], [6.314, 4.927, 22.293], [2.236, 5.448, 17.543], [4.565, 8.766, 21.806], [4.021, 7.391, 19.554], [2.777, 9.821, 20.148], [6.145, 9.275, 12.479], [6.706, 3.81, 17.306], [6.252, 5.17, 20.061], [6.626, 7.985, 19.409], [8.066, 7.513, 23.389], [0.804, 6.109, 16.084], [9.81, 3.553, 23.767], [3.829, 0.023, 16.543], [1.24, 0.177, 19.157], [1.061, 7.514, 23.39], [2.07, 5.11, 19.621], [9.811, 6.361, 23.818], [9.814, 10.175, 22.291], [9.814, 1.11, 23.818], [1.062, 6.042, 22.002], [4.691, 9.402, 19.523], [5.727, 6.389, 17.628], [6.763, 2.426, 19.408], [1.716, 8.148, 16.124], [2.814, 3.556, 23.769], [1.063, 2.26, 23.396], [0.931, 3.82, 17.526], [5.715, 1.63, 14.628], [7.386, 4.94, 14.065], [9.949, 0.04, 20.157], [6.448, 0.303, 13.882], [0.575, 8.617, 14.661], [6.399, 7.944, 11.04], [5.532, 1.38, 16.437], [8.795, 6.643, 14.706], [0.014, 2.466, 15.881], [3.877, 1.302, 14.593], [8.72, 6.024, 17.556], [8.031, 4.32, 19.11], [5.53, 6.608, 19.403], [6.904, 5.646, 12.294], [5.491, 4.908, 16.71], [4.076, 4.067, 17.443], [9.585, 5.752, 15.989], [1.877, 1.925, 19.497], [3.33, 6.644, 16.332], [0.02, 0.976, 17.56], [9.014, 8.851, 14.527]]}, "structure_after_r2SCAN": {"cell_angstrom": [10.5, 10.5, 29.0], "elements": "O Si Si O O Si Si O O Si O O Si O O O O O Si O O O O O O O O O Si O O Si O O O Si Si O O O Si O O O Si O O Si O O Si Si Si O Si O O O O Si O O Si Si Si O Si Si O O O O Hf Hf O Hf Hf O O O Hf Hf O O O O O O O O O O Hf O O O Hf Hf Hf O O O O O O Hf O Hf O O O O O O O O O Hf Hf Hf O O O Hf O O O Hf O O Hf Hf Hf O O Hf O O Hf O O Hf O Hf O Ge Lu O O O O O O Lu O O Lu Ge O Ge O Ge O O O Lu", "tags": "1000101111101001001100001010101011101111000010000101110001101010001001101211121122121222121222211212211122211212112222212111111212112122221111221111111111111111111111", "positions_angstrom": [[10.16, 10.433, 10.077], [2.773, 7.508, 6.063], [5.548, 6.995, 6.867], [3.584, 1.217, 7.808], [2.126, 0.662, 12.482], [3.217, 6.475, 8.573], [9.819, 5.644, 10.538], [2.348, 2.621, 9.795], [2.569, 10.398, 9.969], [2.728, 9.959, 11.56], [8.534, 2.475, 9.066], [2.497, 7.604, 7.662], [2.632, 1.952, 13.317], [8.548, 8.969, 5.905], [0.393, 4.509, 6.641], [1.963, 8.551, 11.831], [6.854, 7.806, 7.379], [10.115, 5.268, 9.004], [3.202, 1.259, 9.359], [8.432, 9.701, 12.146], [9.142, 8.653, 8.475], [6.147, 5.694, 6.105], [2.276, 0.732, 5.675], [8.913, 0.657, 7.442], [3.22, 3.104, 12.321], [10.33, 0.14, 5.298], [1.511, 2.48, 14.31], [8.212, 4.478, 7.349], [9.4, 10.714, 16.642], [4.796, 1.503, 5.525], [9.194, 4.256, 11.176], [2.027, 4.667, 6.595], [2.945, 6.775, 10.129], [8.745, 6.825, 10.713], [4.475, 1.73, 10.315], [0.05, 9.358, 8.895], [5.882, 4.33, 9.551], [5.746, 6.01, 14.852], [6.104, 8.392, 13.679], [4.273, 9.799, 11.858], [6.69, 4.342, 6.806], [7.545, 0.778, 5.181], [4.416, 7.71, 5.911], [2.776, 3.269, 6.185], [8.811, 0.214, 10.946], [5.593, 3.934, 7.948], [2.401, 5.958, 5.627], [9.656, 5.201, 7.457], [9.346, 6.672, 6.846], [8.791, 1.745, 11.536], [8.824, 0.057, 5.91], [3.614, 3.087, 10.754], [1.59, 7.397, 10.764], [0.787, 8.123, 9.594], [1.202, 10.078, 6.003], [2.55, 5.073, 8.083], [4.798, 6.534, 8.227], [0.672, 6.151, 11.298], [6.76, 5.685, 9.502], [6.364, 1.635, 5.938], [6.742, 3.332, 10.543], [6.475, 1.238, 7.521], [8.333, 2.993, 10.595], [3.366, 1.736, 6.292], [7.773, 1.135, 8.504], [0.888, 9.844, 7.593], [7.108, 6.694, 10.746], [8.456, 7.984, 7.171], [6.737, 3.186, 5.693], [4.426, 4.396, 10.283], [7.551, 0.215, 9.84], [1.851, 8.677, 5.409], [5.35, 2.672, 17.744], [4.61, 2.597, 23.002], [9.391, 2.958, 18.981], [8.163, 1.254, 19.419], [0.737, 7.229, 19.598], [2.859, 1.449, 23.426], [6.218, 3.465, 14.019], [7.287, 8.571, 15.966], [2.857, 10.514, 21.898], [6.362, 10.513, 21.896], [1.511, 7.519, 17.812], [4.61, 3.85, 21.42], [9.106, 0.799, 15.18], [6.362, 9.14, 23.366], [9.86, 9.139, 23.378], [8.121, 9.102, 21.415], [3.567, 9.221, 14.966], [2.858, 6.701, 23.427], [6.386, 10.726, 19.807], [4.61, 1.125, 21.611], [9.857, 5.259, 21.902], [8.109, 6.378, 21.607], [6.361, 1.448, 23.425], [9.831, 9.141, 16.598], [8.209, 8.275, 17.72], [4.609, 7.848, 22.998], [5.306, 8.021, 15.463], [1.102, 9.102, 21.415], [8.112, 3.852, 21.418], [9.684, 8.181, 19.154], [10.006, 5.481, 19.742], [8.16, 10.627, 17.727], [1.109, 1.129, 21.609], [2.856, 5.261, 21.905], [4.608, 6.375, 21.612], [0.772, 3.783, 19.174], [4.229, 1.095, 18.118], [6.361, 3.89, 23.373], [4.956, 9.381, 17.097], [8.112, 1.128, 21.606], [2.088, 10.18, 16.949], [9.231, 4.371, 15.119], [1.108, 3.85, 21.422], [2.855, 9.141, 23.366], [6.359, 6.7, 23.425], [8.112, 2.595, 23.0], [6.359, 5.262, 21.902], [2.276, 5.715, 17.143], [4.611, 9.1, 21.415], [4.026, 7.689, 19.176], [2.826, 10.132, 19.77], [6.158, 9.486, 12.117], [6.748, 4.11, 16.916], [6.284, 5.475, 19.693], [6.64, 8.274, 19.058], [8.111, 7.848, 22.998], [0.837, 6.368, 15.695], [9.855, 3.888, 23.376], [3.853, 0.273, 16.182], [1.273, 0.455, 18.785], [1.106, 7.849, 22.999], [2.118, 5.393, 19.225], [9.856, 6.696, 23.427], [9.86, 10.51, 21.9], [9.859, 1.444, 23.427], [1.107, 6.376, 21.611], [4.74, 9.7, 19.144], [5.757, 6.655, 17.276], [6.81, 2.726, 19.015], [1.719, 8.423, 15.746], [2.859, 3.89, 23.378], [1.109, 2.595, 23.004], [0.953, 4.092, 17.15], [5.745, 1.875, 14.261], [7.411, 5.159, 13.741], [9.984, 0.356, 19.79], [6.454, 0.651, 13.339], [0.529, 8.887, 14.347], [6.453, 8.142, 10.68], [5.646, 1.586, 16.058], [8.803, 6.863, 14.36], [-0.041, 2.704, 15.585], [3.908, 1.53, 14.316], [8.78, 6.298, 17.221], [8.06, 4.613, 18.745], [5.535, 6.901, 19.037], [6.69, 5.892, 12.052], [5.506, 5.185, 16.34], [4.111, 4.308, 17.053], [9.621, 6.007, 15.642], [1.899, 2.207, 19.112], [3.385, 6.888, 15.967], [0.033, 1.221, 17.223], [8.914, 9.056, 14.248]]}, "run_times": ["melt and quench of 2 cells with the learned potential PET-MAD, 64 runs (166 atoms): 2,081 to 5,269 s each on 4 vCPUs (AMD EPYC, Intel Xeon).", "r²SCAN relaxation, 128 runs (166 atoms): 111 to 739 s each on 16 vCPUs (AMD EPYC, Intel Xeon).", "HSE06 single point, 4 runs (166 atoms): 415 to 2,049 s each on 16 vCPUs (AMD EPYC, Intel Xeon)."]}